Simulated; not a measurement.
{"formula": "Cd4Be3Si3O12Se", "space_group": "P-43n", "property": "lattice thermal conductivity", "of": {"temperature_K": 600}, "method": {"name": "the phonons' Boltzmann equation with three-phonon, four-phonon and isotope scattering, and wave-like tunnelling between branches, on forces from r²SCAN", "program": "The DFT code, phono3py 4.13 and FourPhonon 1.3, with our own scripts for the force constants", "known_error": "Our test against measurement left out runs that failed such a check."}, "notes": ["The crystal is taken as perfectly ordered, and any mixing of its elements on one kind of site, as in a solid solution, would usually lower the conductivity, and greatly if their masses differ widely.", "Wavevectors q are in the reciprocal axes of the conventional cell.", "The remaining notes are on the crystal's structure and ground state.", "The gap in r²SCAN is typically 20 to 30% too narrow, by our tests."], "caution": "Some of these results are doubtful; see the notes after them.", "values": {"conductivity_W_per_m_K": null}, "structure": {"cell": {"a": 8.516}, "sites": [["Cd", "8e", 0.1767, 0.1767, 0.1767], ["Be", "6c", 0.25, 0.5, 0], ["Si", "6d", 0.25, 0, 0.5], ["O", "24i", 0.0679, 0.3552, 0.645], ["Se", "2a", 0, 0, 0]], "relaxed_in": "r²SCAN", "starting_structure": "a calculated one from the Materials Project"}, "ground_state": {"method": "r²SCAN", "program": "dft", "energy_above_hull_meV_per_atom": 0, "magnetic_order": "none"}, "notes_on_the_results": {"notes": ["The conductivity isn't settled, since the mesh of phonons is too coarse for it.", "The solution itself came to 3.02 W/(m K), as a mean over directions. That and the figures below may be far off, and count as no values. The force constants were fitted to the forces in 32 randomly displaced supercells, with Born charges found by perturbation theory with r²SCAN.", "The heat capacity is 2.71 MJ/(m³ K). In displacements as large as classical thermal motion's, the cubic forces are 21% of the harmonic ones. The strongest bonds set that figure, which says little of a loosely held atom. Over all the modes, most of which carry little heat, the phonons' widths are on average 3.2% of their frequencies. Four-phonon collisions make 16% of the scattering of those that carry the heat.", "Half of the heat is carried by phonons below 38 cm⁻¹, and nine tenths below 176, in a spectrum that reaches 1022 and whose widest gap runs from 806 to 910. Half is carried by free paths of over 63 nm, in modes that hold 0.25% of the heat capacity. Half is carried by phonons that are faster than 2.5 km/s, and half by those that live longer than 16 ps. These medians follow whichever modes still carry the heat, so more scattering can raise them.", "By frequency, in steps of 50 cm⁻¹ from zero, the shares of the heat are 70, 14, 3, 3, 1, 1, 1, 1 and 1%, with 4% above 450. By branch, counted from the lowest at each wavevector, the first 6 carry 34, 26, 14, 0, 4 and 1%, and the other 132 together 20%.", "These are the 8 modes with the largest shares of the heat on this mesh of 125 wavevectors, each with its number of equivalent wavevectors, its frequency, speed and lifetime, and their joint share: branch 1 at q = (1/5, 1/5, 0), ×12, 30 cm⁻¹, 2.5 km/s, 52 ps, 14.3%; branch 3 at q = (1/5, 0, 0), ×6, 47 cm⁻¹, 5.6 km/s, 16 ps, 12.7%; branch 2 at q = (1/5, 0, 0), ×6, 25 cm⁻¹, 3.0 km/s, 46 ps, 10.8%; branch 1 at q = (1/5, 0, 0), ×6, 25 cm⁻¹, 3.0 km/s, 46 ps, 10.8%; branch 2 at q = (1/5, 1/5, 0), ×12, 35 cm⁻¹, 2.6 km/s, 22 ps, 6.5%; branch 5 at q = (1/5, 1/5, 0), ×12, 64 cm⁻¹, 3.7 km/s, 6.8 ps, 4.1%; branch 2 at q = (1/5, 1/5, 1/5), ×8, 38 cm⁻¹, 2.4 km/s, 26 ps, 3.9%; branch 1 at q = (1/5, 1/5, 1/5), ×8, 38 cm⁻¹, 2.4 km/s, 26 ps, 3.9%. The modes nearest Γ also stand for the longer waves that the mesh misses, so their shares, and those of the lowest frequencies, depend on the mesh. The four-phonon rates are sampled at random, so the lifetime and share of a mode that is scattered mostly that way can be far off.", "It would be 16% higher without four-phonon scattering, the same with one isotope of each element, and the same by relaxation times, which treat every collision as resisting the flow. Tunnelling between modes gives 21% of it, or 0.65 W/(m K), which is left out of the shares of the heat above. Our own correction for the longest sound waves, which phono3py's mesh samples poorly, gives 19% of the conductivity. In grains of 100 nm, whose walls scatter every phonon, it is 2.06 W/(m K), or 68% as much. That includes 0.64 W/(m K) of tunnelling, which was calculated again with the walls' scattering added to the modes' widths. Of the heat in those grains, tunnelling aside, half is carried below 48 cm⁻¹ and nine tenths below 362, and the lowest three branches carry 59%. Tunnelling isn't calculated again for the mean values without four-phonon scattering and with one isotope of each element, but is held at 0.65 W/(m K).", "By the fitted force constants, the lowest optical mode at Γ is 59 cm⁻¹, with 69% of its kinetic energy on Cd and 26% on Se; and the lowest mode of the waves that double the cell, at M, is 51 cm⁻¹, with 61% of its kinetic energy on Cd and 25% on Se. A mode can be low because its atoms are heavy, so these shares needn't show which atom is held most loosely.", "A separate calculation of its harmonic spectrum, by frozen waves, found no imaginary mode at its own wavevectors."]}, "run_times": {"this_property": ["Drawing of randomly displaced supercells: 4 s on 4 vCPUs (AMD EPYC).", "r²SCAN single point, 36 runs: from 12 s (138 atoms, 1 k-point) to 68 s (230 atoms, 4 k-points) on 16 vCPUs, summing to 16 min.", "r²SCAN DFPT permittivity and Born charges with their ground state (46 atoms, 3×3×3 k-mesh, further k-points of its own for the field's response): 32 s on 16 vCPUs (AMD EPYC).", "phono3py and FourPhonon, phonon Boltzmann transport with three-phonon scattering and randomly sampled four-phonon processes, after a fit of force constants to given forces (46 atoms, 125 three-phonon q-points): 3.0 min on 16 vCPUs (AMD EPYC).", "Together these used 5.2 vCPU-hours."]}}